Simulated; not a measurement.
{"material": "amorphous Si₁O₀.₈N₀.₈ on InGaP₂", "family": "amorphous insulators on silicon, germanium and other cubic channels", "design": {"channel": "InGaP2", "host": "Si", "guest": null, "share": 0.1, "nitrogen": 0.5}, "what": "one periodic stack of amorphous Si₁O₀.₈N₀.₈ and InGaP₂(001), with two interfaces", "formula": "Ga24In24N54O55P40Si62", "method": "A stack is periodic, with two abrupt interfaces on InGaP₂(001), and has no native oxide, interlayer, hydrogen or fixed charge. Both of the channel's faces end in Ga and In. The insulator has just enough extra anions to take the electrons of the faces' cut bonds. The channel is an unstrained, ordered cell of eight atoms, and not a random alloy. The insulator was melted and quenched between the faces by the learned potential PET-MAD, with every mass set to 25 u, under restraints that keep the channel whole, its back bonds free of anions, the anions apart and the film unpolarised. Then r²SCAN relaxed it for up to about eight steps at one k-point, with the channel's inner planes held, and lined up the two sides by the potentials at their atoms. The insulator's edges are medians over 5 cells of the glass alone, which PET-MAD quenched and r²SCAN relaxed. They are from PBE0 with 1/ε∞ of exact exchange, in one snapshot of PET-MAD's zero-point and 300 K vibrations. The channel's edges are HSE06's at r²SCAN's lattice, with the valence edge raised as spin–orbit coupling raises r²SCAN's. The code is our DFT code, but for the channel's lattice and spin–orbit shift and the glass's ε∞, which are VASP's.", "check_against_measurements": {"summary": "This method failed its check, against internal photoemission from one group on 12 channels and photoemission from seven groups on silicon. Between channels, a change in the insulator's conduction edge over the channel's valence edge was 0.68 eV off (root mean square), where 0.5 was allowed and predicting no change gives 0.70. A change of insulator was 0.69 eV off for electrons, against 0.64, and 0.87 for holes, against 0.92. Without silica, both were about twice as far off as predicting no change. Against internal photoemission, the conduction edges of insulators other than silica lay 0.5 eV too low on silicon, on average, and 0.5 eV too high on germanium. Barriers for holes were 0.7 eV too high on average, and Al₂O₃'s and HfO₂'s on silicon 0.9 to 2.3 eV too high. Nine of the alloy channels weren't compared, SiGe among them. The channel's gap, which the barrier for electrons subtracts, is unchecked, as are the density, the permittivity and the bonds.", "properties": {}}, "caveats": ["The potential feels no long-range field, and it sets where the ions near the interface end up, and so the interface's dipole. Melting eight pairs again in r²SCAN moved their mean barriers by up to 0.7 eV, and the standard errors leave that out.", "A stack has a gap if r²SCAN gives it over 0.3 eV at its one k-point. The others are averaged in, and the mean is unsound if they are the majority.", "By our own rule, a cell is partly crystallised if its cations' strongest Bragg peak is over half a perfect crystal's. Glassy ones have 0.15 to 0.4 of it, and some lie between.", "The hybrid's gaps of these glasses can miss those of real films by about 2 eV either way. Silica's is 9.9 eV against a measured 8.9 (Afanas'ev and Stesmans, 2000)."], "this_stack": {"electron_barrier_ev": 3.65, "hole_barrier_ev": 1.037, "r2scan_gap_at_one_k_point_ev": 0.118}, "mean_of_all_stacks": {"electron_barrier_ev": 2.979, "hole_barrier_ev": 1.707, "percent_with_a_gap": 60.0}, "partly_crystallised": false, "strongest_bragg_peak_of_the_cations": 0.138, "mean_atom_of_the_channel_faces": {"bonds_to_insulator_anions": 1.875, "bonds_to_insulator_cations": 0.312, "bonds_along_the_face": 0.0, "share_with_under_four_bonds": 0.125}, "largest_force_left_ev_angstrom": 0.038, "quench_ps": 13.8, "structure_from_learned_potential": {"lattice_angstrom": [[11.355, 0.0, 0.0], [0.0, 11.355, 0.0], [0.0, 0.0, 33.492]], "sites_fractional": [["Ga", 0.051, 0.0263, 0.4265], ["In", 0.2602, 0.2708, 0.4127], ["Ga", 0.9786, 0.4429, 0.4273], ["In", 0.2831, 0.7921, 0.4264], ["Ga", 0.5086, 0.024, 0.4215], ["In", 0.7221, 0.2262, 0.4262], ["Ga", 0.5266, 0.4907, 0.4238], ["In", 0.7415, 0.7176, 0.4211], ["P", 0.1078, 0.3824, 0.3758], ["P", 0.3989, 0.1411, 0.3763], ["P", 0.1308, 0.8836, 0.3807], ["P", 0.3975, 0.6299, 0.3887], ["P", 0.6318, 0.3755, 0.3777], ["P", 0.8962, 0.1287, 0.3884], ["P", 0.6139, 0.8705, 0.3854], ["P", 0.905, 0.6232, 0.3841], ["Ga", 0.9961, 0.2465, 0.3386], ["In", 0.2595, 0.0095, 0.3376], ["Ga", 0.0066, 0.7558, 0.3395], ["In", 0.2576, 0.5128, 0.3401], ["Ga", 0.5112, 0.2608, 0.3357], ["In", 0.7571, 0.0017, 0.3428], ["Ga", 0.5032, 0.7499, 0.3398], ["In", 0.763, 0.5104, 0.3382], ["P", 0.1144, 0.125, 0.2966], ["P", 0.3856, 0.375, 0.2966], ["P", 0.1144, 0.625, 0.2966], ["P", 0.3856, 0.875, 0.2966], ["P", 0.6144, 0.125, 0.2966], ["P", 0.8856, 0.375, 0.2966], ["P", 0.6144, 0.625, 0.2966], ["P", 0.8856, 0.875, 0.2966], ["Ga", 0.0, 0.0, 0.2543], ["In", 0.25, 0.25, 0.2543], ["Ga", 0.0, 0.5, 0.2543], ["In", 0.25, 0.75, 0.2543], ["Ga", 0.5, 0.0, 0.2543], ["In", 0.75, 0.25, 0.2543], ["Ga", 0.5, 0.5, 0.2543], ["In", 0.75, 0.75, 0.2543], ["P", 0.1144, 0.375, 0.2119], ["P", 0.3856, 0.125, 0.2119], ["P", 0.1144, 0.875, 0.2119], ["P", 0.3856, 0.625, 0.2119], ["P", 0.6144, 0.375, 0.2119], ["P", 0.8856, 0.125, 0.2119], ["P", 0.6144, 0.875, 0.2119], ["P", 0.8856, 0.625, 0.2119], ["Ga", 0.0, 0.25, 0.1695], ["In", 0.25, 0.0, 0.1695], ["Ga", 0.0, 0.75, 0.1695], ["In", 0.25, 0.5, 0.1695], ["Ga", 0.5, 0.25, 0.1695], ["In", 0.75, 0.0, 0.1695], ["Ga", 0.5, 0.75, 0.1695], ["In", 0.75, 0.5, 0.1695], ["P", 0.1144, 0.125, 0.1271], ["P", 0.3856, 0.375, 0.1271], ["P", 0.1144, 0.625, 0.1271], ["P", 0.3856, 0.875, 0.1271], ["P", 0.6144, 0.125, 0.1271], ["P", 0.8856, 0.375, 0.1271], ["P", 0.6144, 0.625, 0.1271], ["P", 0.8856, 0.875, 0.1271], ["Ga", 0.9997, 0.9988, 0.0859], ["In", 0.2515, 0.2506, 0.0863], ["Ga", 0.9923, 0.5115, 0.0881], ["In", 0.2404, 0.7611, 0.0846], ["Ga", 0.4934, 0.0045, 0.0851], ["In", 0.7403, 0.2576, 0.0829], ["Ga", 0.5003, 0.5001, 0.0849], ["In", 0.7388, 0.7597, 0.0831], ["P", 0.1051, 0.3797, 0.051], ["P", 0.3891, 0.1354, 0.0422], ["P", 0.1317, 0.9089, 0.0399], ["P", 0.3706, 0.619, 0.042], ["P", 0.6116, 0.3951, 0.0379], ["P", 0.8702, 0.1074, 0.0462], ["P", 0.5927, 0.8798, 0.0368], ["P", 0.8952, 0.6523, 0.0433], ["Ga", 0.9809, 0.2538, 0.0153], ["In", 0.2498, 0.0627, 0.9882], ["Ga", 0.0163, 0.7846, 0.0014], ["In", 0.2153, 0.5086, 0.0044], ["Ga", 0.5075, 0.2498, 0.9972], ["In", 0.7115, 0.0345, 0.9969], ["Ga", 0.4327, 0.779, 0.0059], ["In", 0.7964, 0.495, 0.0053], ["Si", 0.3179, 0.747, 0.664], ["Si", 0.2147, 0.2496, 0.8703], ["Si", 0.4695, 0.269, 0.8505], ["N", 0.298, 0.6214, 0.9163], ["O", 0.143, 0.1704, 0.9031], ["N", 0.8522, 0.4639, 0.6863], ["N", 0.4136, 0.4077, 0.5323], ["Si", 0.4094, 0.1868, 0.9191], ["Si", 0.9963, 0.4529, 0.5015], ["N", 0.5655, 0.8361, 0.5933], ["O", 0.7795, 0.2075, 0.675], ["O", 0.3804, 0.1727, 0.4913], ["O", 0.1487, 0.822, 0.9084], ["Si", 0.2031, 0.9584, 0.6281], ["Si", 0.2097, 0.4966, 0.9092], ["N", 0.9865, 0.0946, 0.8078], ["Si", 0.5462, 0.2503, 0.7614], ["N", 0.6693, 0.7677, 0.516], ["N", 0.6239, 0.1691, 0.9679], ["O", 0.752, 0.321, 0.9159], ["N", 0.1416, 0.4545, 0.951], ["Si", 0.868, 0.3717, 0.9393], ["O", 0.073, 0.8649, 0.6147], ["O", 0.4683, 0.6061, 0.5756], ["N", 0.1062, 0.6745, 0.9695], ["N", 0.2162, 0.2509, 0.644], ["Si", 0.9226, 0.5073, 0.6416], ["O", 0.4541, 0.0585, 0.6007], ["O", 0.764, 0.9242, 0.9383], ["Si", 0.3502, 0.1589, 0.6181], ["O", 0.6212, 0.494, 0.8187], ["O", 0.0956, 0.555, 0.4969], ["O", 0.6542, 0.8712, 0.8656], ["O", 0.2075, 0.1958, 0.7264], ["N", 0.3793, 0.1287, 0.6697], ["Si", 0.8582, 0.8468, 0.6991], ["N", 0.811, 0.2506, 0.554], ["N", 0.7464, 0.5583, 0.7588], ["Si", 0.2932, 0.0627, 0.477], ["N", 0.8855, 0.5172, 0.4731], ["N", 0.0257, 0.9893, 0.5477], ["Si", 0.6581, 0.9504, 0.9044], ["O", 0.9296, 0.094, 0.9352], ["Si", 0.4771, 0.0584, 0.7004], ["N", 0.2273, 0.0689, 0.5945], ["N", 0.6524, 0.576, 0.4564], ["Si", 0.4906, 0.6577, 0.6994], ["Si", 0.8637, 0.5701, 0.7259], ["Si", 0.499, 0.333, 0.5667], ["N", 0.2201, 0.442, 0.7375], ["O", 0.6548, 0.3413, 0.7606], ["O", 0.6977, 0.0869, 0.8963], ["O", 0.1377, 0.205, 0.5297], ["Si", 0.748, 0.4742, 0.4811], ["Si", 0.3771, 0.4582, 0.7418], ["N", 0.3649, 0.7281, 0.7136], ["Si", 0.3946, 0.5585, 0.5374], ["Si", 0.3812, 0.3243, 0.4887], ["N", 0.2231, 0.987, 0.5135], ["Si", 0.3559, 0.6934, 0.8738], ["N", 0.9894, 0.5292, 0.7488], ["O", 0.1644, 0.2121, 0.828], ["Si", 0.923, 0.223, 0.7832], ["N", 0.6889, 0.6498, 0.5997], ["O", 0.4689, 0.6217, 0.5008], ["N", 0.7612, 0.8157, 0.6593], ["O", 0.4275, 0.326, 0.7495], ["Si", 0.0307, 0.5591, 0.9428], ["N", 0.3985, 0.5692, 0.7792], ["O", 0.2637, 0.0386, 0.7909], ["N", 0.8635, 0.3304, 0.9877], ["N", 0.0918, 0.5175, 0.8124], ["O", 0.6775, 0.7815, 0.7937], ["N", 0.0126, 0.3323, 0.471], ["O", 0.0946, 0.1836, 0.9783], ["Si", 0.8742, 0.2973, 0.6982], ["N", 0.5865, 0.1426, 0.726], ["Si", 0.22, 0.7373, 0.9409], ["N", 0.8398, 0.8207, 0.5804], ["O", 0.3451, 0.8207, 0.788], ["N", 0.9378, 0.9354, 0.8775], ["Si", 0.1096, 0.6281, 0.8442], ["Si", 0.1329, 0.5496, 0.7604], ["O", 0.3852, 0.2709, 0.9589], ["O", 0.1664, 0.0222, 0.6704], ["Si", 0.4743, 0.9339, 0.6223], ["N", 0.6081, 0.7402, 0.7168], ["N", 0.7132, 0.3307, 0.4795], ["Si", 0.1262, 0.3138, 0.7304], ["O", 0.599, 0.4169, 0.5884], ["O", 0.5735, 0.2378, 0.5395], ["N", 0.0418, 0.3085, 0.7723], ["O", 0.9777, 0.3089, 0.9162], ["Si", 0.8877, 0.0054, 0.8326], ["N", 0.5126, 0.9677, 0.8072], ["O", 0.4013, 0.9932, 0.7348], ["O", 0.4681, 0.5155, 0.7079], ["N", 0.9357, 0.6606, 0.6374], ["Si", 0.9077, 0.334, 0.5767], ["N", 0.4608, 0.6826, 0.65], ["Si", 0.7189, 0.4394, 0.7879], ["Si", 0.8104, 0.7329, 0.6224], ["Si", 0.328, 0.7052, 0.7617], ["O", 0.4692, 0.3687, 0.4535], ["O", 0.0183, 0.9223, 0.467], ["Si", 0.6612, 0.2099, 0.9202], ["O", 0.6229, 0.0939, 0.4489], ["N", 0.8364, 0.4538, 0.6014], ["N", 0.5368, 0.2464, 0.8964], ["O", 0.0842, 0.5726, 0.8914], ["O", 0.0356, 0.75, 0.8433], ["N", 0.2459, 0.3501, 0.4714], ["Si", 0.2343, 0.1494, 0.6814], ["Si", 0.6504, 0.8689, 0.6887], ["O", 0.9902, 0.261, 0.608], ["O", 0.3793, 0.8298, 0.8862], ["N", 0.8884, 0.5241, 0.9427], ["N", 0.7586, 0.9625, 0.7132], ["Si", 0.9029, 0.955, 0.9273], ["O", 0.1462, 0.9644, 0.8467], ["Si", 0.5345, 0.6912, 0.6072], ["N", 0.8508, 0.3706, 0.8044], ["O", 0.266, 0.6165, 0.5403], ["Si", 0.4014, 0.9111, 0.9265], ["N", 0.3318, 0.8229, 0.9637], ["O", 0.2046, 0.7584, 0.4796], ["O", 0.9913, 0.4154, 0.5473], ["Si", 0.7106, 0.707, 0.7544], ["N", 0.8439, 0.2027, 0.7412], ["O", 0.1861, 0.6791, 0.7614], ["Si", 0.1461, 0.075, 0.8152], ["Si", 0.9894, 0.8615, 0.5704], ["N", 0.1822, 0.6967, 0.6601], ["Si", 0.6923, 0.8004, 0.5633], ["Si", 0.1353, 0.2547, 0.4831], ["Si", 0.0545, 0.7531, 0.6528], ["N", 0.8459, 0.7267, 0.7297], ["N", 0.5432, 0.9536, 0.669], ["Si", 0.6431, 0.9102, 0.8167], ["N", 0.0256, 0.2939, 0.6905], ["N", 0.7632, 0.9991, 0.811], ["O", 0.4292, 0.4047, 0.84], ["N", 0.1708, 0.1314, 0.4507], ["N", 0.3562, 0.05, 0.9353], ["O", 0.2203, 0.3918, 0.8779], ["Si", 0.6102, 0.6438, 0.5017], ["N", 0.3308, 0.8748, 0.634], ["N", 0.0658, 0.7749, 0.5362], ["Si", 0.7396, 0.1187, 0.715], ["O", 0.9683, 0.8784, 0.9602], ["O", 0.469, 0.6315, 0.8546], ["O", 0.5255, 0.2184, 0.809], ["Si", 0.9801, 0.4361, 0.7905], ["O", 0.5446, 0.9169, 0.932], ["Si", 0.0824, 0.3126, 0.6421], ["Si", 0.1528, 0.0737, 0.5505], ["Si", 0.705, 0.2636, 0.5238], ["Si", 0.1565, 0.6715, 0.5147], ["Si", 0.0941, 0.9041, 0.5074], ["Si", 0.0719, 0.8658, 0.8697], ["Si", 0.0361, 0.1899, 0.9332], ["Si", 0.7097, 0.5045, 0.5815], ["O", 0.6958, 0.5276, 0.5285], ["O", 0.3692, 0.9667, 0.4491], ["O", 0.2457, 0.6713, 0.8437], ["N", 0.3501, 0.1998, 0.8719], ["O", 0.9931, 0.8481, 0.6843], ["O", 0.4128, 0.2745, 0.5983], ["Si", 0.3877, 0.9593, 0.7825], ["O", 0.0556, 0.4557, 0.6356], ["Si", 0.4808, 0.5267, 0.8213]]}, "structure_after_r2scan": {"lattice_angstrom": [[11.355, 0.0, 0.0], [0.0, 11.355, 0.0], [0.0, 0.0, 33.492]], "sites_fractional": [["Ga", 0.0431, 0.0167, 0.425], ["In", 0.2536, 0.2634, 0.4123], ["Ga", 0.9736, 0.4412, 0.4269], ["In", 0.2794, 0.7823, 0.4259], ["Ga", 0.5033, 0.0143, 0.4216], ["In", 0.7176, 0.2164, 0.4262], ["Ga", 0.5185, 0.4798, 0.4236], ["In", 0.7404, 0.7139, 0.4298], ["P", 0.1047, 0.378, 0.3752], ["P", 0.3969, 0.1368, 0.3765], ["P", 0.1286, 0.8768, 0.3799], ["P", 0.3955, 0.6241, 0.3877], ["P", 0.6292, 0.3682, 0.3777], ["P", 0.892, 0.1239, 0.3874], ["P", 0.6134, 0.8619, 0.3867], ["P", 0.8996, 0.6243, 0.3862], ["Ga", 0.9932, 0.2435, 0.3383], ["In", 0.2566, 0.0061, 0.338], ["Ga", 0.0036, 0.7522, 0.34], ["In", 0.2546, 0.5093, 0.3404], ["Ga", 0.5082, 0.2573, 0.3358], ["In", 0.7524, 0.9963, 0.3435], ["Ga", 0.5022, 0.7469, 0.3403], ["In", 0.7602, 0.5087, 0.3397], ["P", 0.1144, 0.125, 0.2966], ["P", 0.3856, 0.375, 0.2966], ["P", 0.1144, 0.625, 0.2966], ["P", 0.3856, 0.875, 0.2966], ["P", 0.6144, 0.125, 0.2966], ["P", 0.8856, 0.375, 0.2966], ["P", 0.6144, 0.625, 0.2966], ["P", 0.8856, 0.875, 0.2966], ["Ga", 0.0, 0.0, 0.2543], ["In", 0.25, 0.25, 0.2543], ["Ga", 0.0, 0.5, 0.2543], ["In", 0.25, 0.75, 0.2543], ["Ga", 0.5, 0.0, 0.2543], ["In", 0.75, 0.25, 0.2543], ["Ga", 0.5, 0.5, 0.2543], ["In", 0.75, 0.75, 0.2543], ["P", 0.1144, 0.375, 0.2119], ["P", 0.3856, 0.125, 0.2119], ["P", 0.1144, 0.875, 0.2119], ["P", 0.3856, 0.625, 0.2119], ["P", 0.6144, 0.375, 0.2119], ["P", 0.8856, 0.125, 0.2119], ["P", 0.6144, 0.875, 0.2119], ["P", 0.8856, 0.625, 0.2119], ["Ga", 0.0, 0.25, 0.1695], ["In", 0.25, 0.0, 0.1695], ["Ga", 0.0, 0.75, 0.1695], ["In", 0.25, 0.5, 0.1695], ["Ga", 0.5, 0.25, 0.1695], ["In", 0.75, 0.0, 0.1695], ["Ga", 0.5, 0.75, 0.1695], ["In", 0.75, 0.5, 0.1695], ["P", 0.1144, 0.125, 0.1271], ["P", 0.3856, 0.375, 0.1271], ["P", 0.1144, 0.625, 0.1271], ["P", 0.3856, 0.875, 0.1271], ["P", 0.6144, 0.125, 0.1271], ["P", 0.8856, 0.375, 0.1271], ["P", 0.6144, 0.625, 0.1271], ["P", 0.8856, 0.875, 0.1271], ["Ga", 0.0031, 0.9941, 0.0854], ["In", 0.2542, 0.2475, 0.086], ["Ga", 0.9948, 0.5078, 0.0875], ["In", 0.2435, 0.7576, 0.084], ["Ga", 0.4955, 0.0012, 0.0843], ["In", 0.7427, 0.2539, 0.0818], ["Ga", 0.5031, 0.496, 0.0842], ["In", 0.7413, 0.7562, 0.0826], ["P", 0.1048, 0.3727, 0.0506], ["P", 0.39, 0.1299, 0.0416], ["P", 0.1325, 0.9011, 0.0383], ["P", 0.3709, 0.6106, 0.0423], ["P", 0.6122, 0.3882, 0.0361], ["P", 0.8701, 0.0992, 0.046], ["P", 0.5944, 0.8739, 0.0362], ["P", 0.8952, 0.6431, 0.0427], ["Ga", 0.983, 0.2434, 0.0145], ["In", 0.2542, 0.0509, 0.9871], ["Ga", 0.0194, 0.7687, 0.0007], ["In", 0.2148, 0.5015, 0.0036], ["Ga", 0.509, 0.2383, 0.9947], ["In", 0.7159, 0.0239, 0.9949], ["Ga", 0.4346, 0.768, 0.005], ["In", 0.7993, 0.4838, 0.0033], ["Si", 0.3081, 0.7268, 0.6624], ["Si", 0.2128, 0.2257, 0.8697], ["Si", 0.4668, 0.249, 0.8483], ["N", 0.2974, 0.6001, 0.9156], ["O", 0.1448, 0.1473, 0.9038], ["N", 0.8455, 0.443, 0.6853], ["N", 0.4024, 0.3933, 0.5312], ["Si", 0.4104, 0.1676, 0.9172], ["Si", 0.9816, 0.4369, 0.5009], ["N", 0.5549, 0.8182, 0.5911], ["O", 0.7733, 0.1868, 0.6733], ["O", 0.3698, 0.1595, 0.4895], ["O", 0.1469, 0.8013, 0.9079], ["Si", 0.1935, 0.9369, 0.6258], ["Si", 0.2102, 0.4739, 0.9087], ["N", 0.9821, 0.0708, 0.806], ["Si", 0.5407, 0.2304, 0.7591], ["N", 0.6585, 0.7508, 0.5137], ["N", 0.6242, 0.155, 0.9661], ["O", 0.754, 0.3019, 0.9145], ["N", 0.143, 0.4362, 0.9511], ["Si", 0.8681, 0.3524, 0.9386], ["O", 0.0639, 0.8443, 0.6118], ["O", 0.4588, 0.5915, 0.5732], ["N", 0.1081, 0.6556, 0.9695], ["N", 0.2055, 0.2277, 0.6424], ["Si", 0.9127, 0.4866, 0.6401], ["O", 0.4429, 0.0406, 0.5993], ["O", 0.7626, 0.9066, 0.9379], ["Si", 0.3383, 0.1398, 0.617], ["O", 0.6144, 0.4706, 0.8172], ["O", 0.0813, 0.5383, 0.4969], ["O", 0.6529, 0.8501, 0.8649], ["O", 0.1989, 0.1731, 0.7249], ["N", 0.3694, 0.108, 0.6685], ["Si", 0.8484, 0.8257, 0.697], ["N", 0.7963, 0.227, 0.5539], ["N", 0.7407, 0.5378, 0.7579], ["Si", 0.2812, 0.0508, 0.4752], ["N", 0.872, 0.505, 0.4729], ["N", 0.0116, 0.9745, 0.5463], ["Si", 0.6576, 0.9306, 0.9033], ["O", 0.9309, 0.0727, 0.9355], ["Si", 0.4691, 0.0381, 0.6988], ["N", 0.2159, 0.0483, 0.5922], ["N", 0.6411, 0.561, 0.4562], ["Si", 0.4817, 0.6369, 0.6978], ["Si", 0.8575, 0.5491, 0.7249], ["Si", 0.4852, 0.3164, 0.5658], ["N", 0.213, 0.4208, 0.7362], ["O", 0.6488, 0.3218, 0.758], ["O", 0.6967, 0.0675, 0.8953], ["O", 0.1235, 0.189, 0.5277], ["Si", 0.7357, 0.4595, 0.4811], ["Si", 0.37, 0.4371, 0.7402], ["N", 0.3549, 0.7059, 0.7118], ["Si", 0.3811, 0.544, 0.5362], ["Si", 0.3702, 0.3116, 0.4876], ["N", 0.2073, 0.9738, 0.5104], ["Si", 0.3537, 0.671, 0.8728], ["N", 0.9824, 0.5083, 0.7484], ["O", 0.157, 0.189, 0.8283], ["Si", 0.9169, 0.1998, 0.7816], ["N", 0.6777, 0.6307, 0.598], ["O", 0.4546, 0.6057, 0.4989], ["N", 0.7505, 0.7947, 0.6574], ["O", 0.4211, 0.3053, 0.748], ["Si", 0.0324, 0.5399, 0.9419], ["N", 0.3922, 0.5481, 0.7776], ["O", 0.2596, 0.0186, 0.7901], ["N", 0.8605, 0.3139, 0.9876], ["N", 0.0858, 0.4943, 0.8119], ["O", 0.6709, 0.7604, 0.792], ["N", 0.0017, 0.3212, 0.4683], ["O", 0.0947, 0.1671, 0.9785], ["Si", 0.8669, 0.2763, 0.697], ["N", 0.5797, 0.1225, 0.7238], ["Si", 0.2207, 0.7174, 0.9398], ["N", 0.829, 0.8014, 0.5783], ["O", 0.3388, 0.7997, 0.7865], ["N", 0.9349, 0.9141, 0.8766], ["Si", 0.106, 0.6047, 0.8434], ["Si", 0.1262, 0.5279, 0.7598], ["O", 0.3854, 0.2527, 0.9568], ["O", 0.1567, 0.9997, 0.6682], ["Si", 0.4633, 0.9155, 0.6206], ["N", 0.5993, 0.7188, 0.7152], ["N", 0.7038, 0.3158, 0.4796], ["Si", 0.1194, 0.2923, 0.729], ["O", 0.5851, 0.3988, 0.5879], ["O", 0.559, 0.2227, 0.5379], ["N", 0.0352, 0.2859, 0.7709], ["O", 0.9788, 0.2885, 0.9165], ["Si", 0.8834, 0.9817, 0.831], ["N", 0.5069, 0.9461, 0.8072], ["O", 0.3965, 0.972, 0.7339], ["O", 0.4599, 0.4945, 0.7061], ["N", 0.926, 0.6399, 0.6347], ["Si", 0.8936, 0.3116, 0.5763], ["N", 0.4513, 0.6627, 0.6484], ["Si", 0.7126, 0.4176, 0.7863], ["Si", 0.7999, 0.713, 0.6206], ["Si", 0.3207, 0.6843, 0.7603], ["O", 0.4559, 0.3554, 0.4512], ["O", 0.0042, 0.9104, 0.4644], ["Si", 0.6608, 0.1926, 0.9179], ["O", 0.6199, 0.0824, 0.4486], ["N", 0.8238, 0.4327, 0.6005], ["N", 0.5367, 0.229, 0.8942], ["O", 0.0828, 0.55, 0.8912], ["O", 0.0323, 0.7267, 0.8434], ["N", 0.2344, 0.3384, 0.4712], ["Si", 0.2242, 0.1265, 0.68], ["Si", 0.6402, 0.8482, 0.6872], ["O", 0.9786, 0.2393, 0.6069], ["O", 0.3774, 0.8076, 0.8856], ["N", 0.8898, 0.5051, 0.9424], ["N", 0.7509, 0.9423, 0.7107], ["Si", 0.9023, 0.9345, 0.9263], ["O", 0.1423, 0.9413, 0.8454], ["Si", 0.5248, 0.6739, 0.6057], ["N", 0.8437, 0.3473, 0.8028], ["O", 0.2531, 0.6029, 0.5393], ["Si", 0.401, 0.8911, 0.9252], ["N", 0.3322, 0.8037, 0.9626], ["O", 0.1962, 0.7325, 0.4755], ["O", 0.9748, 0.3925, 0.5458], ["Si", 0.703, 0.6855, 0.7526], ["N", 0.8374, 0.1802, 0.7395], ["O", 0.1788, 0.6576, 0.7611], ["Si", 0.1406, 0.0527, 0.8141], ["Si", 0.9777, 0.8444, 0.5685], ["N", 0.1719, 0.678, 0.6581], ["Si", 0.6813, 0.7842, 0.5615], ["Si", 0.1233, 0.2427, 0.4818], ["Si", 0.0441, 0.7328, 0.6505], ["N", 0.8375, 0.705, 0.7273], ["N", 0.5338, 0.9335, 0.6671], ["Si", 0.6376, 0.8884, 0.8156], ["N", 0.0179, 0.2725, 0.6893], ["N", 0.7591, 0.9754, 0.8095], ["O", 0.4221, 0.3834, 0.8382], ["N", 0.1623, 0.1217, 0.4484], ["N", 0.3586, 0.031, 0.9346], ["O", 0.2177, 0.368, 0.878], ["Si", 0.5959, 0.6257, 0.5014], ["N", 0.3212, 0.854, 0.6317], ["N", 0.0539, 0.7621, 0.5325], ["Si", 0.7326, 0.0979, 0.7131], ["O", 0.966, 0.856, 0.959], ["O", 0.4661, 0.6098, 0.853], ["O", 0.5229, 0.1987, 0.807], ["Si", 0.9737, 0.4131, 0.7896], ["O", 0.5442, 0.8972, 0.931], ["Si", 0.072, 0.2908, 0.6408], ["Si", 0.1396, 0.0581, 0.549], ["Si", 0.692, 0.2442, 0.5233], ["Si", 0.145, 0.6565, 0.5123], ["Si", 0.0767, 0.894, 0.5056], ["Si", 0.069, 0.8437, 0.869], ["Si", 0.0369, 0.1693, 0.9333], ["Si", 0.6971, 0.4846, 0.5814], ["O", 0.6807, 0.5103, 0.528], ["O", 0.3601, 0.9568, 0.4472], ["O", 0.2424, 0.6473, 0.8432], ["N", 0.3493, 0.1783, 0.8703], ["O", 0.9825, 0.8286, 0.6813], ["O", 0.3978, 0.2561, 0.5964], ["Si", 0.3834, 0.9379, 0.7816], ["O", 0.0448, 0.4335, 0.6335], ["Si", 0.4746, 0.5051, 0.8194]]}, "definitions": "The barrier for holes is the channel's valence edge less the insulator's, and that for electrons is the insulator's conduction edge less the channel's. By our own rule, the glass's valence edge passes over one filled level for every 20 anions, which in oxides usually puts it 0.2 to 0.7 eV under the highest, and with nitrogen can put it further. Its conduction edge passes over up to as many empty levels that are spread over fewer than ten atoms.", "run_times": ["r²SCAN and HSE06 on the channel's crystal in our DFT code (8 atoms): 85 s on 16 vCPUs (Intel Xeon).", "melt, quench and vibrations of the glass with PET-MAD, 6 runs (125 atoms): 1,807 to 3,124 s each on 4 vCPUs (AMD EPYC).", "r²SCAN relaxation of the glass in our DFT code, 5 runs (125 atoms): 89 to 434 s each on 16 vCPUs (AMD EPYC).", "levels of the glass in our DFT code, once with HSE06 and twice with dielectric-dependent PBE0, 5 runs (125 atoms): 281 to 481 s each on 16 vCPUs (AMD EPYC, Intel Xeon).", "r²SCAN relaxation of the glass in our DFT code, with no result: 279 s on 16 vCPUs (AMD EPYC).", "melt and quench of the insulator on the channel with PET-MAD, 10 runs (259 atoms): 778 to 1,997 s each on 16 vCPUs (AMD EPYC, Intel Xeon).", "r²SCAN relaxation of the stack in our DFT code, 10 runs (259 atoms): 233 to 857 s each on 16 vCPUs (AMD EPYC, Intel Xeon)."]}